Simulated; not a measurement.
{"formula": "Mn2Al4Si5O18", "space_group": "Cccm", "property": "infrared spectrum", "method": {"name": "r²SCAN+U (U = 1.7 eV on Mn), from the harmonic vibrations at Γ and the Born charges, with those charges from Berry phases, and with the electronic permittivity in HSE06", "program": "dft", "known_error": "In our tests of r²SCAN on 200 measured infrared and Raman lines of 41 crystals, half of the frequencies were within 1.6% and nine in ten within 7%, soft ones worst, but no intensity was compared with a measurement; none of those tests was on a magnet."}, "notes": ["In our tests HSE06's electronic permittivity was 5% below the measured one in MnO, and 7 to 25% below PBEsol+U's in four oxides.", "By symmetry, the optical modes are 23Ag + 25B1g + 19B2g + 20B3g, seen in Raman spectra alone; 18B1u + 24B2u + 25B3u, seen in infrared spectra alone; and 17Au, seen in neither.", "Only a few kinds of bond are examined in naming a mode's motion, so it may also stretch others.", "The lines are at their harmonic, transverse frequencies. Stability away from Γ wasn't calculated. Intensities are areas, averaged over directions and for a mole of the formula as it's written. A relative one has the largest as 100, and is null where symmetry forbids the line. Brackets give the direction of the field that is absorbed. Only the main shares of the kinetic energy are given.", "The remaining notes are on the crystal's structure and ground state.", "In our tests on oxides of divalent Mn or Ni, the gap in r²SCAN with a U was mostly too narrow, by up to 1.8 eV.", "r²SCAN+U can choose the wrong magnetic order, or give one to a crystal that really has none."], "caution": "The crystal's structure or ground state is in some doubt; see the notes after the results.", "structure": {"cell": {"a": 9.895, "b": 17.45, "c": 9.308}, "sites": [["Mn", "8h", 0, 0.1628, 0.25], ["Al", "8k", 0.25, 0.25, 0.25], ["Al", "8l", 0.1941, 0.9523, 0], ["Si", "4a", 0, 0, 0.25], ["Si", "8l", 0.0815, 0.6884, 0], ["Si", "8l", 0.2314, 0.365, 0], ["O", "8l", 0.0744, 0.3385, 0], ["O", "8l", 0.1864, 0.6192, 0], ["O", "8l", 0.2482, 0.455, 0], ["O", "16m", 0.0862, 0.0594, 0.3491], ["O", "16m", 0.106, 0.2574, 0.3586], ["O", "16m", 0.1973, 0.1736, 0.1417]], "relaxed_in": "r²SCAN+U (U = 1.7 eV on Mn)", "starting_structure": "a measured one from the Crystallography Open Database"}, "values": {"infrared_active_lines": 67, "strongest_line_cm-1": 904, "its_intensity_km_per_mol": 3501, "total_intensity_km_per_mol": 21096, "highest_polar_longitudinal_frequency_cm-1": 1229, "lines": [{"frequency_cm-1": 75, "symmetry": "B2g", "relative_intensity": null, "raman_active": true, "kinetic_energy": "O 65%"}, {"frequency_cm-1": 78, "symmetry": "B3g", "relative_intensity": null, "raman_active": true, "kinetic_energy": "O 69%"}, {"frequency_cm-1": 86, "symmetry": "B3g", "relative_intensity": null, "raman_active": true, "kinetic_energy": "Mn 50%, O 43%"}, {"frequency_cm-1": 93, "symmetry": "B1u (∥ c)", "relative_intensity": 0, "raman_active": false, "kinetic_energy": "O 63%, Si 19%, Al 18%"}, {"frequency_cm-1": 96, "symmetry": "Au", "relative_intensity": null, "raman_active": false, "kinetic_energy": "O 62%, Al 22%, Si 15%"}, {"frequency_cm-1": 108, "symmetry": "B2g", "relative_intensity": null, "raman_active": true, "kinetic_energy": "O 90%"}, {"frequency_cm-1": 110, "symmetry": "B3g", "relative_intensity": null, "raman_active": true, "kinetic_energy": "O 86%"}, {"frequency_cm-1": 113, "symmetry": "B3u (∥ a)", "relative_intensity": 0, "raman_active": false, "kinetic_energy": "O 58%, Mn 27%"}, {"frequency_cm-1": 114, "symmetry": "B1g", "relative_intensity": null, "raman_active": true, "kinetic_energy": "O 59%, Al 17%, Mn 16%"}, {"frequency_cm-1": 121, "symmetry": "Ag", "relative_intensity": null, "raman_active": true, "kinetic_energy": "O 68%, Si 25%"}, {"frequency_cm-1": 122, "symmetry": "B1g", "relative_intensity": null, "raman_active": true, "kinetic_energy": "Mn 67%, O 18%"}, {"frequency_cm-1": 122, "symmetry": "B3u (∥ a)", "relative_intensity": 0, "raman_active": false, "kinetic_energy": "Mn 56%, O 22%"}, {"frequency_cm-1": 129, "symmetry": "B2g", "relative_intensity": null, "raman_active": true, "kinetic_energy": "Mn 46%, O 41%"}, {"frequency_cm-1": 131, "symmetry": "B1u (∥ c)", "relative_intensity": 3, "raman_active": false, "kinetic_energy": "Mn 80%"}, {"frequency_cm-1": 137, "symmetry": "B3g", "relative_intensity": null, "raman_active": true, "kinetic_energy": "O 44%, Mn 39%"}, {"frequency_cm-1": 142, "symmetry": "B3g", "relative_intensity": null, "raman_active": true, "kinetic_energy": "Mn 55%, O 32%"}, {"frequency_cm-1": 152, "symmetry": "B3u (∥ a)", "relative_intensity": 2, "raman_active": false, "kinetic_energy": "O 39%, Mn 27%, Si 19%"}, {"frequency_cm-1": 152, "symmetry": "B2u (∥ b)", "relative_intensity": 1, "raman_active": false, "kinetic_energy": "O 35%, Mn 33%, Al 17%"}, {"frequency_cm-1": 154, "symmetry": "Ag", "relative_intensity": null, "raman_active": true, "kinetic_energy": "O 83%"}, {"frequency_cm-1": 156, "symmetry": "B1g", "relative_intensity": null, "raman_active": true, "kinetic_energy": "O 75%, Si 20%"}, {"frequency_cm-1": 157, "symmetry": "B1u (∥ c)", "relative_intensity": 0, "raman_active": false, "kinetic_energy": "O 93%"}, {"frequency_cm-1": 159, "symmetry": "B2u (∥ b)", "relative_intensity": 0, "raman_active": false, "kinetic_energy": "O 89%"}, {"frequency_cm-1": 164, "symmetry": "B3u (∥ a)", "relative_intensity": 0, "raman_active": false, "kinetic_energy": "O 59%, Si 19%"}, {"frequency_cm-1": 164, "symmetry": "B2u (∥ b)", "relative_intensity": 0, "raman_active": false, "kinetic_energy": "O 69%, Si 23%"}, {"frequency_cm-1": 175, "symmetry": "B1u (∥ c)", "relative_intensity": 0, "raman_active": false, "kinetic_energy": "O 48%, Mn 45%"}, {"frequency_cm-1": 176, "symmetry": "Au", "relative_intensity": null, "raman_active": false, "kinetic_energy": "O 72%, Mn 21%"}, {"frequency_cm-1": 176, "symmetry": "B2g", "relative_intensity": null, "raman_active": true, "kinetic_energy": "O 90%"}, {"frequency_cm-1": 189, "symmetry": "B2g", "relative_intensity": null, "raman_active": true, "kinetic_energy": "O 82%"}, {"frequency_cm-1": 192, "symmetry": "B3u (∥ a)", "relative_intensity": 0, "raman_active": false, "kinetic_energy": "O 73%, Mn 16%"}, {"frequency_cm-1": 192, "symmetry": "Au", "relative_intensity": null, "raman_active": false, "kinetic_energy": "O 90%"}, {"frequency_cm-1": 196, "symmetry": "B3g", "relative_intensity": null, "raman_active": true, "kinetic_energy": "O 73%, Si 24%"}, {"frequency_cm-1": 196, "symmetry": "B1u (∥ c)", "relative_intensity": 0, "raman_active": false, "kinetic_energy": "O 94%"}, {"frequency_cm-1": 198, "symmetry": "B2g", "relative_intensity": null, "raman_active": true, "kinetic_energy": "O 79%"}, {"frequency_cm-1": 202, "symmetry": "B1g", "relative_intensity": null, "raman_active": true, "kinetic_energy": "Mn 55%, O 33%"}, {"frequency_cm-1": 211, "symmetry": "Ag", "relative_intensity": null, "raman_active": true, "kinetic_energy": "Mn 56%, O 28%"}, {"frequency_cm-1": 214, "symmetry": "B1g", "relative_intensity": null, "raman_active": true, "kinetic_energy": "O 36%, Mn 29%, Si 22%"}, {"frequency_cm-1": 215, "symmetry": "B3g", "relative_intensity": null, "raman_active": true, "kinetic_energy": "O 81%"}, {"frequency_cm-1": 215, "symmetry": "Au", "relative_intensity": null, "raman_active": false, "kinetic_energy": "O 81%"}, {"frequency_cm-1": 220, "symmetry": "B1u (∥ c)", "relative_intensity": 0, "raman_active": false, "kinetic_energy": "O 59%, Mn 38%"}, {"frequency_cm-1": 223, "symmetry": "B3g", "relative_intensity": null, "raman_active": true, "kinetic_energy": "O 75%"}, {"frequency_cm-1": 226, "symmetry": "Au", "relative_intensity": null, "raman_active": false, "kinetic_energy": "Mn 60%, O 39%"}, {"frequency_cm-1": 229, "symmetry": "B2g", "relative_intensity": null, "raman_active": true, "kinetic_energy": "O 82%"}, {"frequency_cm-1": 237, "symmetry": "B1u (∥ c)", "relative_intensity": 0, "raman_active": false, "kinetic_energy": "O 81%"}, {"frequency_cm-1": 241, "symmetry": "B1g", "relative_intensity": null, "raman_active": true, "kinetic_energy": "O 72%, Si 21%"}, {"frequency_cm-1": 243, "symmetry": "B2u (∥ b)", "relative_intensity": 0, "raman_active": false, "kinetic_energy": "O 78%"}, {"frequency_cm-1": 250, "symmetry": "Au", "relative_intensity": null, "raman_active": false, "kinetic_energy": "O 84%, Si 16%"}, {"frequency_cm-1": 252, "symmetry": "B2u (∥ b)", "relative_intensity": 0, "raman_active": false, "kinetic_energy": "O 79%"}, {"frequency_cm-1": 252, "symmetry": "B3u (∥ a)", "relative_intensity": 0, "raman_active": false, "kinetic_energy": "O 74%, Al 16%"}, {"frequency_cm-1": 254, "symmetry": "Ag", "relative_intensity": null, "raman_active": true, "kinetic_energy": "O 33%, Si 33%, Al 28%"}, {"frequency_cm-1": 264, "symmetry": "B3g", "relative_intensity": null, "raman_active": true, "kinetic_energy": "O 46%, Al 31%, Si 19%"}, {"frequency_cm-1": 265, "symmetry": "B1g", "relative_intensity": null, "raman_active": true, "kinetic_energy": "O 66%, Si 16%"}, {"frequency_cm-1": 272, "symmetry": "Ag", "relative_intensity": null, "raman_active": true, "kinetic_energy": "O 59%, Mn 19%, Si 15%"}, {"frequency_cm-1": 278, "symmetry": "B3u (∥ a)", "relative_intensity": 0, "raman_active": false, "kinetic_energy": "O 43%, Mn 34%, Si 16%"}, {"frequency_cm-1": 280, "symmetry": "B2g", "relative_intensity": null, "raman_active": true, "kinetic_energy": "O 50%, Al 38%"}, {"frequency_cm-1": 283, "symmetry": "Au", "relative_intensity": null, "raman_active": false, "kinetic_energy": "O 87%"}, {"frequency_cm-1": 286, "symmetry": "B2u (∥ b)", "relative_intensity": 0, "raman_active": false, "kinetic_energy": "O 75%, Al 16%"}, {"frequency_cm-1": 289, "symmetry": "B1g", "relative_intensity": null, "raman_active": true, "kinetic_energy": "O 62%, Al 23%"}, {"frequency_cm-1": 294, "symmetry": "Ag", "relative_intensity": null, "raman_active": true, "kinetic_energy": "O 83%"}, {"frequency_cm-1": 298, "symmetry": "B3g", "relative_intensity": null, "raman_active": true, "kinetic_energy": "O 54%, Al 28%"}, {"frequency_cm-1": 300, "symmetry": "B2u (∥ b)", "relative_intensity": 3, "raman_active": false, "kinetic_energy": "O 43%, Mn 37%"}, {"frequency_cm-1": 304, "symmetry": "B1g", "relative_intensity": null, "raman_active": true, "kinetic_energy": "O 82%"}, {"frequency_cm-1": 307, "symmetry": "Ag", "relative_intensity": null, "raman_active": true, "kinetic_energy": "O 58%, Al 27%"}, {"frequency_cm-1": 312, "symmetry": "B2g", "relative_intensity": null, "raman_active": true, "kinetic_energy": "O 50%, Si 20%, Mn 20%"}, {"frequency_cm-1": 313, "symmetry": "B1u (∥ c)", "relative_intensity": 2, "raman_active": false, "kinetic_energy": "O 75%, Al 17%"}, {"frequency_cm-1": 319, "symmetry": "B2u (∥ b)", "relative_intensity": 2, "raman_active": false, "kinetic_energy": "O 62%, Al 22%, Si 16%"}, {"frequency_cm-1": 325, "symmetry": "B3g", "relative_intensity": null, "raman_active": true, "kinetic_energy": "O 57%, Al 25%"}, {"frequency_cm-1": 329, "symmetry": "B3u (∥ a)", "relative_intensity": 0, "raman_active": false, "kinetic_energy": "O 97%"}, {"frequency_cm-1": 330, "symmetry": "Ag", "relative_intensity": null, "raman_active": true, "kinetic_energy": "O 79%, Al 16%"}, {"frequency_cm-1": 332, "symmetry": "B2g", "relative_intensity": null, "raman_active": true, "kinetic_energy": "O 61%, Al 28%"}, {"frequency_cm-1": 332, "symmetry": "B1g", "relative_intensity": null, "raman_active": true, "kinetic_energy": "O 83%"}, {"frequency_cm-1": 342, "symmetry": "B3u (∥ a)", "relative_intensity": 6, "raman_active": false, "kinetic_energy": "O 65%, Al 16%"}, {"frequency_cm-1": 356, "symmetry": "B2u (∥ b)", "relative_intensity": 0, "raman_active": false, "kinetic_energy": "O 77%"}, {"frequency_cm-1": 356, "symmetry": "Au", "relative_intensity": null, "raman_active": false, "kinetic_energy": "O 63%, Al 29%"}, {"frequency_cm-1": 361, "symmetry": "B3u (∥ a)", "relative_intensity": 2, "raman_active": false, "kinetic_energy": "O 73%, Al 20%"}, {"frequency_cm-1": 361, "symmetry": "B1u (∥ c)", "relative_intensity": 31, "raman_active": false, "kinetic_energy": "O 67%, Al 29%"}, {"frequency_cm-1": 362, "symmetry": "Ag", "relative_intensity": null, "raman_active": true, "kinetic_energy": "O 99%"}, {"frequency_cm-1": 387, "symmetry": "B2g", "relative_intensity": null, "raman_active": true, "kinetic_energy": "Al 59%, O 37%"}, {"frequency_cm-1": 392, "symmetry": "B2u (∥ b)", "relative_intensity": 5, "raman_active": false, "kinetic_energy": "O 59%, Al 21%, Si 20%"}, {"frequency_cm-1": 394, "symmetry": "B2u (∥ b)", "relative_intensity": 25, "raman_active": false, "kinetic_energy": "O 55%, Al 31%"}, {"frequency_cm-1": 401, "symmetry": "B3u (∥ a)", "relative_intensity": 0, "raman_active": false, "kinetic_energy": "O 58%, Al 38%"}, {"frequency_cm-1": 407, "symmetry": "B3u (∥ a)", "relative_intensity": 24, "raman_active": false, "kinetic_energy": "O 54%, Si 28%, Al 15%"}, {"frequency_cm-1": 407, "symmetry": "B1g", "relative_intensity": null, "raman_active": true, "kinetic_energy": "O 53%, Al 36%"}, {"frequency_cm-1": 416, "symmetry": "Ag", "relative_intensity": null, "raman_active": true, "kinetic_energy": "O 60%, Al 23%, Si 16%"}, {"frequency_cm-1": 434, "symmetry": "B2u (∥ b)", "relative_intensity": 6, "raman_active": false, "kinetic_energy": "O 55%, Al 29%, Si 15%"}, {"frequency_cm-1": 441, "symmetry": "Au", "relative_intensity": null, "raman_active": false, "kinetic_energy": "O 47%, Al 42%"}, {"frequency_cm-1": 445, "symmetry": "B1g", "relative_intensity": null, "raman_active": true, "kinetic_energy": "O 56%, Si 29%"}, {"frequency_cm-1": 447, "symmetry": "B2g", "relative_intensity": null, "raman_active": true, "kinetic_energy": "O 63%, Si 36%"}, {"frequency_cm-1": 449, "symmetry": "B3g", "relative_intensity": null, "raman_active": true, "kinetic_energy": "O 84%"}, {"frequency_cm-1": 451, "symmetry": "Au", "relative_intensity": null, "raman_active": false, "kinetic_energy": "O 82%"}, {"frequency_cm-1": 455, "symmetry": "B3g", "relative_intensity": null, "raman_active": true, "kinetic_energy": "O 86%"}, {"frequency_cm-1": 462, "symmetry": "B1u (∥ c)", "relative_intensity": 2, "raman_active": false, "kinetic_energy": "O 84%"}, {"frequency_cm-1": 465, "symmetry": "Ag", "relative_intensity": null, "raman_active": true, "kinetic_energy": "O 64%, Al 25%"}, {"frequency_cm-1": 471, "symmetry": "B1u (∥ c)", "relative_intensity": 2, "raman_active": false, "kinetic_energy": "O 79%, Si 19%"}, {"frequency_cm-1": 474, "symmetry": "B3g", "relative_intensity": null, "raman_active": true, "kinetic_energy": "O 76%, Si 20%"}, {"frequency_cm-1": 474, "symmetry": "B1g", "relative_intensity": null, "raman_active": true, "kinetic_energy": "O 65%, Si 27%"}, {"frequency_cm-1": 474, "symmetry": "B2g", "relative_intensity": null, "raman_active": true, "kinetic_energy": "O 88%"}, {"frequency_cm-1": 474, "symmetry": "B3u (∥ a)", "relative_intensity": 7, "raman_active": false, "kinetic_energy": "O 73%, Si 22%"}, {"frequency_cm-1": 480, "symmetry": "B1u (∥ c)", "relative_intensity": 0, "raman_active": false, "kinetic_energy": "O 73%, Si 24%"}, {"frequency_cm-1": 483, "symmetry": "B3u (∥ a)", "relative_intensity": 0, "raman_active": false, "kinetic_energy": "O 56%, Si 27%, Al 16%"}, {"frequency_cm-1": 514, "symmetry": "Au", "relative_intensity": null, "raman_active": false, "kinetic_energy": "O 82%, Si 15%"}, {"frequency_cm-1": 517, "symmetry": "B2u (∥ b)", "relative_intensity": 0, "raman_active": false, "kinetic_energy": "O 53%, Al 35%"}, {"frequency_cm-1": 524, "symmetry": "B1g", "relative_intensity": null, "raman_active": true, "kinetic_energy": "O 90%"}, {"frequency_cm-1": 541, "symmetry": "Ag", "relative_intensity": null, "raman_active": true, "kinetic_energy": "O 65%, Al 30%"}, {"frequency_cm-1": 547, "symmetry": "B1g", "relative_intensity": null, "raman_active": true, "kinetic_energy": "O 76%, Si 24%"}, {"frequency_cm-1": 551, "symmetry": "B2u (∥ b)", "relative_intensity": 6, "raman_active": false, "kinetic_energy": "O 43%, Si 40%, Al 17%"}, {"frequency_cm-1": 558, "symmetry": "Au", "relative_intensity": null, "raman_active": false, "kinetic_energy": "O 74%"}, {"frequency_cm-1": 562, "symmetry": "Ag", "relative_intensity": null, "raman_active": true, "kinetic_energy": "O 86%"}, {"frequency_cm-1": 563, "symmetry": "B3u (∥ a)", "relative_intensity": 12, "raman_active": false, "kinetic_energy": "O 42%, Si 31%, Al 27%"}, {"frequency_cm-1": 563, "symmetry": "B1u (∥ c)", "relative_intensity": 0, "raman_active": false, "kinetic_energy": "O 72%, Si 27%"}, {"frequency_cm-1": 580, "symmetry": "B1g", "relative_intensity": null, "raman_active": true, "kinetic_energy": "O 43%, Al 38%, Si 18%"}, {"frequency_cm-1": 584, "symmetry": "B3u (∥ a)", "relative_intensity": 0, "raman_active": false, "kinetic_energy": "Al 40%, O 38%, Si 22%"}, {"frequency_cm-1": 603, "symmetry": "B1u (∥ c)", "relative_intensity": 12, "raman_active": false, "kinetic_energy": "Al 54%, O 25%, Si 21%"}, {"frequency_cm-1": 608, "symmetry": "Ag", "relative_intensity": null, "raman_active": true, "kinetic_energy": "O 45%, Al 33%, Si 21%"}, {"frequency_cm-1": 610, "symmetry": "Au", "relative_intensity": null, "raman_active": false, "kinetic_energy": "O 79%"}, {"frequency_cm-1": 612, "symmetry": "B3g", "relative_intensity": null, "raman_active": true, "kinetic_energy": "Al 52%, O 24%, Si 24%"}, {"frequency_cm-1": 655, "symmetry": "B3g", "relative_intensity": null, "raman_active": true, "kinetic_energy": "Al 36%, O 33%, Si 30%"}, {"frequency_cm-1": 657, "symmetry": "B3u (∥ a)", "relative_intensity": 1, "raman_active": false, "kinetic_energy": "Al 40%, Si 32%, O 28%"}, {"frequency_cm-1": 659, "symmetry": "Ag", "relative_intensity": null, "raman_active": true, "kinetic_energy": "O 55%, Si 24%, Al 21%"}, {"frequency_cm-1": 663, "symmetry": "B2g", "relative_intensity": null, "raman_active": true, "kinetic_energy": "Al 36%, O 33%, Si 32%"}, {"frequency_cm-1": 679, "symmetry": "B1g", "relative_intensity": null, "raman_active": true, "kinetic_energy": "Al 46%, Si 33%, O 21%"}, {"frequency_cm-1": 681, "symmetry": "B2u (∥ b)", "relative_intensity": 4, "raman_active": false, "kinetic_energy": "Al 36%, Si 35%, O 29%"}, {"frequency_cm-1": 688, "symmetry": "Au", "relative_intensity": null, "raman_active": false, "kinetic_energy": "Al 40%, Si 32%, O 28%"}, {"frequency_cm-1": 692, "symmetry": "B1u (∥ c)", "relative_intensity": 1, "raman_active": false, "kinetic_energy": "Al 41%, Si 33%, O 26%"}, {"frequency_cm-1": 702, "symmetry": "B2u (∥ b)", "relative_intensity": 1, "raman_active": false, "kinetic_energy": "Si 58%, Al 28%"}, {"frequency_cm-1": 706, "symmetry": "B1g", "relative_intensity": null, "raman_active": true, "kinetic_energy": "Si 35%, O 33%, Al 32%"}, {"frequency_cm-1": 710, "symmetry": "Ag", "relative_intensity": null, "raman_active": true, "kinetic_energy": "Al 40%, Si 39%, O 21%"}, {"frequency_cm-1": 714, "symmetry": "Ag", "relative_intensity": null, "raman_active": true, "kinetic_energy": "Si 65%, O 29%"}, {"frequency_cm-1": 725, "symmetry": "B3g", "relative_intensity": null, "raman_active": true, "kinetic_energy": "Al 52%, O 27%, Si 20%"}, {"frequency_cm-1": 730, "symmetry": "B2g", "relative_intensity": null, "raman_active": true, "kinetic_energy": "O 40%, Al 32%, Si 27%"}, {"frequency_cm-1": 734, "symmetry": "B1g", "relative_intensity": null, "raman_active": true, "kinetic_energy": "Si 67%, O 20%"}, {"frequency_cm-1": 738, "symmetry": "B3u (∥ a)", "relative_intensity": 10, "raman_active": false, "kinetic_energy": "Al 41%, Si 38%, O 21%"}, {"frequency_cm-1": 740, "symmetry": "B2u (∥ b)", "relative_intensity": 22, "raman_active": false, "kinetic_energy": "O 41%, Si 31%, Al 27%"}, {"frequency_cm-1": 754, "symmetry": "B3u (∥ a)", "relative_intensity": 25, "raman_active": false, "kinetic_energy": "Si 54%, Al 25%, O 21%"}, {"frequency_cm-1": 789, "symmetry": "B2g", "relative_intensity": null, "raman_active": true, "kinetic_energy": "O 44%, Al 42%"}, {"frequency_cm-1": 811, "symmetry": "B2u (∥ b)", "relative_intensity": 0, "raman_active": false, "kinetic_energy": "O 50%, Al 27%, Si 23%"}, {"frequency_cm-1": 897, "symmetry": "B3g", "relative_intensity": null, "raman_active": true, "kinetic_energy": "O 69%, Si 29%", "motion": "stretches Si–O"}, {"frequency_cm-1": 900, "symmetry": "B2g", "relative_intensity": null, "raman_active": true, "kinetic_energy": "O 68%, Si 29%", "motion": "stretches Si–O"}, {"frequency_cm-1": 904, "symmetry": "B1u (∥ c)", "relative_intensity": 100, "raman_active": false, "kinetic_energy": "O 70%, Si 25%", "motion": "stretches Si–O"}, {"frequency_cm-1": 904, "symmetry": "Au", "relative_intensity": null, "raman_active": false, "kinetic_energy": "O 69%, Si 25%", "motion": "stretches Si–O"}, {"frequency_cm-1": 918, "symmetry": "B3u (∥ a)", "relative_intensity": 13, "raman_active": false, "kinetic_energy": "O 79%, Si 16%", "motion": "stretches Si–O"}, {"frequency_cm-1": 918, "symmetry": "B3g", "relative_intensity": null, "raman_active": true, "kinetic_energy": "O 68%, Si 30%", "motion": "stretches Si–O"}, {"frequency_cm-1": 929, "symmetry": "Ag", "relative_intensity": null, "raman_active": true, "kinetic_energy": "O 76%", "motion": "stretches Si–O"}, {"frequency_cm-1": 940, "symmetry": "B1u (∥ c)", "relative_intensity": 32, "raman_active": false, "kinetic_energy": "O 65%, Si 34%", "motion": "stretches Si–O"}, {"frequency_cm-1": 956, "symmetry": "B3g", "relative_intensity": null, "raman_active": true, "kinetic_energy": "O 74%, Si 22%", "motion": "stretches Si–O"}, {"frequency_cm-1": 959, "symmetry": "B1g", "relative_intensity": null, "raman_active": true, "kinetic_energy": "O 72%, Si 24%", "motion": "stretches Si–O"}, {"frequency_cm-1": 967, "symmetry": "Ag", "relative_intensity": null, "raman_active": true, "kinetic_energy": "O 94%", "motion": "stretches Si–O"}, {"frequency_cm-1": 967, "symmetry": "B3u (∥ a)", "relative_intensity": 48, "raman_active": false, "kinetic_energy": "O 71%, Si 26%", "motion": "stretches Si–O"}, {"frequency_cm-1": 967, "symmetry": "B2u (∥ b)", "relative_intensity": 48, "raman_active": false, "kinetic_energy": "O 72%, Si 22%", "motion": "stretches Si–O"}, {"frequency_cm-1": 968, "symmetry": "B2g", "relative_intensity": null, "raman_active": true, "kinetic_energy": "O 73%, Si 25%", "motion": "stretches Si–O"}, {"frequency_cm-1": 968, "symmetry": "Au", "relative_intensity": null, "raman_active": false, "kinetic_energy": "O 90%", "motion": "stretches Si–O"}, {"frequency_cm-1": 969, "symmetry": "B2u (∥ b)", "relative_intensity": 8, "raman_active": false, "kinetic_energy": "O 80%", "motion": "stretches Si–O"}, {"frequency_cm-1": 974, "symmetry": "B1g", "relative_intensity": null, "raman_active": true, "kinetic_energy": "O 84%", "motion": "stretches Si–O"}, {"frequency_cm-1": 994, "symmetry": "B2g", "relative_intensity": null, "raman_active": true, "kinetic_energy": "O 64%, Si 35%", "motion": "stretches Si–O"}, {"frequency_cm-1": 998, "symmetry": "B1u (∥ c)", "relative_intensity": 0, "raman_active": false, "kinetic_energy": "O 73%, Si 27%", "motion": "stretches Si–O"}, {"frequency_cm-1": 1001, "symmetry": "B3u (∥ a)", "relative_intensity": 0, "raman_active": false, "kinetic_energy": "O 76%, Si 18%", "motion": "stretches Si–O"}, {"frequency_cm-1": 1009, "symmetry": "Ag", "relative_intensity": null, "raman_active": true, "kinetic_energy": "O 79%, Si 19%", "motion": "stretches Si–O"}, {"frequency_cm-1": 1019, "symmetry": "B1g", "relative_intensity": null, "raman_active": true, "kinetic_energy": "O 71%, Si 22%", "motion": "stretches Si–O"}, {"frequency_cm-1": 1025, "symmetry": "B2u (∥ b)", "relative_intensity": 6, "raman_active": false, "kinetic_energy": "O 67%, Si 31%", "motion": "stretches Si–O"}, {"frequency_cm-1": 1048, "symmetry": "Au", "relative_intensity": null, "raman_active": false, "kinetic_energy": "O 69%, Si 30%", "motion": "stretches Si–O"}, {"frequency_cm-1": 1107, "symmetry": "Ag", "relative_intensity": null, "raman_active": true, "kinetic_energy": "O 74%, Si 21%", "motion": "stretches Si–O"}, {"frequency_cm-1": 1108, "symmetry": "B1g", "relative_intensity": null, "raman_active": true, "kinetic_energy": "O 74%, Si 22%", "motion": "stretches Si–O"}, {"frequency_cm-1": 1128, "symmetry": "B3u (∥ a)", "relative_intensity": 2, "raman_active": false, "kinetic_energy": "O 79%, Si 16%", "motion": "stretches Si–O"}, {"frequency_cm-1": 1135, "symmetry": "B2u (∥ b)", "relative_intensity": 35, "raman_active": false, "kinetic_energy": "O 75%, Si 19%", "motion": "stretches Si–O"}, {"frequency_cm-1": 1148, "symmetry": "B3u (∥ a)", "relative_intensity": 12, "raman_active": false, "kinetic_energy": "O 85%", "motion": "stretches Si–O"}, {"frequency_cm-1": 1155, "symmetry": "B1g", "relative_intensity": null, "raman_active": true, "kinetic_energy": "O 81%, Si 18%", "motion": "stretches Si–O"}, {"frequency_cm-1": 1158, "symmetry": "B2u (∥ b)", "relative_intensity": 18, "raman_active": false, "kinetic_energy": "O 81%, Si 18%", "motion": "stretches Si–O"}, {"frequency_cm-1": 1159, "symmetry": "Ag", "relative_intensity": null, "raman_active": true, "kinetic_energy": "O 85%", "motion": "stretches Si–O"}, {"frequency_cm-1": 1167, "symmetry": "B2u (∥ b)", "relative_intensity": 14, "raman_active": false, "kinetic_energy": "O 77%, Si 21%", "motion": "stretches Si–O"}, {"frequency_cm-1": 1167, "symmetry": "B3u (∥ a)", "relative_intensity": 42, "raman_active": false, "kinetic_energy": "O 73%, Si 27%", "motion": "stretches Si–O"}, {"frequency_cm-1": 1178, "symmetry": "Ag", "relative_intensity": null, "raman_active": true, "kinetic_energy": "O 74%, Si 25%", "motion": "stretches Si–O"}, {"frequency_cm-1": 1182, "symmetry": "B1g", "relative_intensity": null, "raman_active": true, "kinetic_energy": "O 77%, Si 20%", "motion": "stretches Si–O"}]}, "ground_state": {"method": "r²SCAN+U", "program": "dft", "energy_above_hull_meV_per_atom": 11, "magnetic_order": "antiferromagnetic", "kind_of_order_is_decided_in_this_method": false}, "notes_on_the_results": {"notes": ["The Born charges, as means over directions and each element's atoms, are 2.28 for Mn, 2.71 for Al, 3.23 for Si and −1.75 for O. A line's dipole needn't follow from the mean Born charges, since their principal values run from 2.10 to 3.28 for Al, from 2.34 to 3.81 for Si and from −3.40 to −1.01 for O.", "The remaining notes are on the crystal's structure and ground state.", "Its volume ends 5% larger than in the measured structure from which it began, which is beyond the usual error.", "The magnetic order is undecided, since the lowest states are too close to rank with confidence.", "The gap depends on the order: in r²SCAN+U and on the same k-points, another state, with a net moment of 5.0 μB per formula unit, has a gap that is 0.11 eV narrower."]}, "run_times": {"this_property": ["r²SCAN+U finite-difference Γ-point phonons with their ground state (58 atoms, 16 k-points, spin-polarised): 31 min on 16 vCPUs (AMD EPYC).", "r²SCAN+U single point with Berry-phase polarisation, 51 runs (58 atoms, 3×3×3 k-mesh, spin-polarised): 22 to 62 s each on 16 vCPUs (AMD EPYC), summing to 39 min.", "HSE06 single point (58 atoms, 6 k-points, spin-polarised): 1.8 min on 16 vCPUs (AMD EPYC).", "HSE06 DFPT permittivity and Born charges with their ground state (58 atoms, 6 k-points, further k-points of its own for the field's response, spin-polarised): 11 min on 32 vCPUs (AMD EPYC).", "Together these used 25 vCPU-hours."]}}